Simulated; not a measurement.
{"formula": "BaZn(CO3)F2", "space_group": "P6_3/m", "property": "point defect", "of": {"defect": "F vacancy"}, "method": {"name": "DD-RSH-CAM supercell at one k-point, with the atoms held where r²SCAN left them after a search in PBEsol, and corrected for its size", "program": "VASP 6.6.1, with our DFT code for the band gap and the permittivities, and pydefect 0.10.1 for the correction", "known_error": "Seven anion vacancies' levels were 0.2 eV from measured ones on average."}, "notes": ["Charges from +1 to −1 were calculated, in a supercell of 64 atoms whose images lie 9.7 Å apart. There, at one mean-value k-point, away from Γ, VASP relaxed six defect structures with PBEsol, and then, with r²SCAN, the best at each charge that the defect held. A relaxation stops, often at its first step in the second functional, once it is predicted to gain under 4 meV more in the first or 8 meV in the second, and that gain is counted. One that runs out of steps may have up to 50 meV left. The size correction (after Kumagai and Oba) uses a static permittivity of 7.8 to 11.6 by axis.", "Only the nearest neighbours are listed, so longer bonds may be left out.", "The remaining notes are on the crystal's structure and ground state.", "The gap in r²SCAN is typically 20 to 30% too narrow, by our tests."], "caution": "Some of these results are doubtful; see the notes after them.", "structure": {"cell": {"a": 4.853, "c": 9.812}, "sites": [["Ba", "2b", 0, 0, 0], ["Zn", "2c", "1/3", "2/3", 0.25], ["C", "2d", "2/3", "1/3", 0.25], ["O", "6h", 0.3777, 0.1036, 0.25], ["F", "4f", "1/3", "2/3", 0.0456]], "relaxed_in": "r²SCAN", "starting_structure": "a measured one from the Crystallography Open Database"}, "values": {"host_band_gap_eV": 9.88, "stable_charges": [1, 0, -1], "further_charges_may_be_stable": true, "transition_levels": [{"charges": "+1/0", "above_valence_band_eV": 7.15, "below_conduction_band_eV": 2.73}, {"charges": "0/-1", "above_valence_band_eV": 7.25, "below_conduction_band_eV": 2.62}]}, "ground_state": {"method": "r²SCAN", "program": "our DFT code", "energy_above_hull_meV_per_atom": 0, "magnetic_order": "none"}, "notes_on_the_results": {"notes": ["VASP then ran DD-RSH-CAM on three of the defect's structures and on the perfect cell, with the atoms held. Those are the states that were stable in r²SCAN or might become so, and the hybrid hasn't tested any other charge. The valence-band top is the perfect cell's highest level, moved by r²SCAN's step from its k-point to the true top, and the gap of 9.9 eV is DD-RSH-CAM's by our DFT code. DD-RSH-CAM's share of exact exchange falls from 100% at short range to 36% at long range, which is the inverse of the crystal's electronic permittivity, and is half way between at 0.3 Å.", "As the Fermi level rises through the gap, the defect's charge goes from +1 to 0, then −1. (+1/0) lies 7.15 eV above the valence-band top and 2.73 eV below the conduction-band bottom. (0/−1) lies 7.25 eV above the valence-band top and 2.62 eV below the conduction-band bottom.", "Counting from the valence-band top, the study from r²SCAN's energies, in HSE06's gap of 7.1 eV, has (+1/−1) at 5.10 eV. That puts (+1/−1) 2.05 eV below HSE06's conduction-band bottom.", "At a charge of +1, its nearest Zn (at first 2.01 Å away) moves about 0.2 Å outwards. At a charge of 0, with one unpaired electron and 51% of the atoms' spin on one Zn, its nearest Zn (at first 2.01 Å away) moves about 0.25 Å inwards. At a charge of −1, one Zn atom nearby moves 1.0 Å towards the site, and then has 3 O at 2.30 Å.", "At a charge of +1, DD-RSH-CAM leaves a force of 0.7 eV/Å, net of any in the perfect cell, on an atom, so that state might gain up to some tenths of an eV by relaxing.", "The study in r²SCAN has these doubts, which the hybrid hasn't tested. With the Fermi level at the conduction-band bottom, O on F's site and a distant vacancy of O together cost 1.4 eV less, so there this vacancy may turn into such a pair.", "The charge 0 is stable by only 0.05 eV, which is within this method's error, so it may not be stable at all. In our tests on nine oxides of Zn, Cd or main-group metals, DD-RSH-CAM's gap was always wider than the measured one, by 0.7 eV on average. So this gap may be too wide, and levels may lie nearer one edge or both than is given."]}, "run_times": {"this_property": ["Our DFT code, r²SCAN DFPT permittivity and Born charges with their ground state (16 atoms, 75 k-points, further k-points of its own for the field's response): 8 s on 16 vCPUs (AMD EPYC).", "Our DFT code, RPA@r²SCAN dielectric matrix at one q-point with its ground state (16 atoms, 4 k-points, 835 empty bands, 150 eV screening cutoff): 12 s on 16 vCPUs (AMD EPYC).", "Our DFT code, DD-RSH-CAM single point (16 atoms, 32 k-points): 29 s on 16 vCPUs (AMD EPYC).", "Our DFT code, DD-RSH-CAM's screened stand-in single point with band energies (16 atoms, 32 k-points, bands at 1 k-point): 31 s on 16 vCPUs (AMD EPYC).", "Our DFT code, r²SCAN single point (16 atoms, 75 k-points): 8 s on 4 vCPUs (AMD EPYC).", "Our DFT code, HSE06 single point with band energies (16 atoms, 32 k-points, bands at 1 k-point): 26 s on 16 vCPUs (AMD EPYC).", "Our DFT code, r²SCAN single point with band energies (16 atoms, 108 k-points, bands at 4 k-points): 12 s on 4 vCPUs (AMD EPYC).", "Our DFT code, r²SCAN DFPT Γ-point phonons, permittivity and Born charges with their ground state (16 atoms, 75 k-points, further k-points of its own for the field's response): 21 s on 16 vCPUs (AMD EPYC).", "pydefect, finite-size charge corrections, 7 runs: 2 to 4 s each on 4 vCPUs, summing to 21 s.", "Its runs, timed or not, include those on the perfect crystal, and the semilocal search for the defect's structures."]}}